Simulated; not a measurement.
{"formula": "BeCdSi2As4", "space_group": "I-4", "property": "Raman spectrum", "method": {"name": "harmonic modes at Γ, from force constants, Born charges and Raman tensors by perturbation theory in r²SCAN, with Placzek's formula for a powder's areas at 532 nm and 300 K, off resonance", "program": "The DFT code, with our own scripts for the modes, their symmetries and their areas", "known_error": "In our tests on 40 insulators, half of 110 measured Raman lines were met within 1.4%, and nine in ten within 7%; the line of largest area was the one that is measured strongest in 8 of 10 crystals (whose spectra we took from memory), and no efficiency was set against a measured one."}, "notes": ["Strongest means of largest area. Widths aren't calculated, and a narrow line may stand taller.", "Only a few kinds of bond are examined in naming a mode's motion, so it may also stretch others.", "Stability away from Γ wasn't calculated.", "The remaining notes are on the crystal's structure and ground state.", "The gap in r²SCAN is typically 20 to 30% too narrow, by our tests."], "caution": "Some of these results are doubtful; see the notes after them.", "values": {"lines_allowed_by_symmetry": 15, "strongest_line_cm-1": 189, "strongest_line_percent_of_area": 27, "strongest_line_efficiency_1e-9_per_cm_per_sr": 2700, "total_efficiency_1e-9_per_cm_per_sr": 10000, "lines": [{"frequency_cm-1": 79, "symmetry": "E", "area_percent_of_strongest": 25, "kinetic_energy_and_motion": "As 52%, Cd 39%"}, {"frequency_cm-1": 95, "symmetry": "B", "area_percent_of_strongest": 9, "kinetic_energy_and_motion": "Cd 53%, As 36%"}, {"frequency_cm-1": 146, "symmetry": "E", "area_percent_of_strongest": 85, "kinetic_energy_and_motion": "As 79%, Si 17%"}, {"frequency_cm-1": 161, "symmetry": "B", "area_percent_of_strongest": 27, "kinetic_energy_and_motion": "As 81%"}, {"frequency_cm-1": 189, "symmetry": "A", "area_percent_of_strongest": 100, "kinetic_energy_and_motion": "As 100%"}, {"frequency_cm-1": 205, "symmetry": "A", "area_percent_of_strongest": 3, "kinetic_energy_and_motion": "As 100%"}, {"frequency_cm-1": 207, "symmetry": "E", "area_percent_of_strongest": 17, "kinetic_energy_and_motion": "As 64%, Cd 34%"}, {"frequency_cm-1": 225, "symmetry": "A", "area_percent_of_strongest": 12, "kinetic_energy_and_motion": "As 100%"}, {"frequency_cm-1": 231, "symmetry": "B", "area_percent_of_strongest": 11, "kinetic_energy_and_motion": "As 74%, Cd 23%"}, {"frequency_cm-1": 339, "symmetry": "B", "area_percent_of_strongest": 5, "kinetic_energy_and_motion": "Si 68%, As 23%; stretches Si–As"}, {"frequency_cm-1": 366, "symmetry": "E", "area_percent_of_strongest": 6, "kinetic_energy_and_motion": "Si 80%, As 19%; stretches Si–As"}, {"frequency_cm-1": 389, "symmetry": "E", "area_percent_of_strongest": 7, "kinetic_energy_and_motion": "Si 79%, As 16%; stretches Si–As"}, {"frequency_cm-1": 407, "symmetry": "B", "area_percent_of_strongest": 13, "kinetic_energy_and_motion": "Si 80%, As 18%; stretches Si–As"}, {"frequency_cm-1": 440, "symmetry": "E", "area_percent_of_strongest": 46, "kinetic_energy_and_motion": "Be 88%; stretches Be–As"}, {"frequency_cm-1": 472, "symmetry": "B", "area_percent_of_strongest": 11, "kinetic_energy_and_motion": "Be 81%; stretches Be–As"}], "optical_modes_by_where_symmetry_allows_them": {"Raman": "3A", "Raman and infrared": "6B + 6E"}, "mean_electronic_permittivity": 10.69}, "structure": {"cell": {"a": 5.594, "c": 10.926}, "sites": [["Be", "2a", 0, 0, 0], ["Cd", "2c", 0, 0.5, 0.25], ["Si", "2b", 0, 0, 0.5], ["Si", "2d", 0, 0.5, 0.75], ["As", "8g", 0.2263, 0.262, 0.8851]], "relaxed_in": "r²SCAN", "starting_structure": "a calculated one from the Open Quantum Materials Database"}, "ground_state": {"method": "r²SCAN", "program": "dft", "energy_above_hull_meV_per_atom": 44, "magnetic_order": "none"}, "notes_on_the_results": {"notes": ["The line at 146 cm⁻¹ is 85% as strong as the strongest, so a small error could make them change places.", "In the vibration at 189 cm⁻¹, with the largest move of an atom taken as 0.1 Å, the first-order changes of length include +0.09 Å for Be–As (2.31 Å long) and −0.08 to −0.01 Å for Si–As (2.36 to 2.39 Å long, and changing most at 2.39).", "With a least direct gap of only 1.54 eV in r²SCAN, the Raman strengths are rough, and in our test a gap of 1.2 eV gave ZnO the wrong strongest line. They grow fast as a gap narrows, so any error in the gap shows in them, and a laser of 2.33 eV that is near the real gap, or above it, gives other strengths, by resonance.", "Polar modes are given at their transverse frequencies, with only the Raman area that is scattered within about 15 cm⁻¹ of those. Their longitudinal and oblique waves scatter at other frequencies, up to 478 cm⁻¹, and are left out of the lines, the total and the shares."]}, "run_times": {"this_property": ["r²SCAN DFPT Γ-point phonons, permittivity and Born charges with their ground state (8 atoms, 5×5×5 k-mesh, further k-points of its own for the field's response): 35 s on 16 vCPUs (AMD EPYC).", "r²SCAN DFPT Raman tensors and χ⁽²⁾ with their ground state (8 atoms, 4×4×4 k-mesh, 8×8×8 k-mesh for the density and further k-points of its own for the field's response): 5.5 min on 16 vCPUs (AMD EPYC).", "Together these used 98 vCPU-minutes."]}}